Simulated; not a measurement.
{"formula": "Zn2Ni3O8", "space_group": "C2/m", "property": "surface energy and band edges", "of": {"face": "(1 1 0)", "terminations": ["O, with Zn at 0.23 Å beneath it as cut", "O, with O at 1.04 Å beneath it as cut"]}, "method": {"name": "r²SCAN+U (U = 2.4 eV on Ni) on a slab", "program": "dft"}, "notes": ["The cut breaks 11.4 Zn–O (1.93 to 2.01 Å) and 7.6 Ni–O (1.83 Å) bonds per nm², for the two new faces together.", "The slab's two sides differ, so its energy and stress are their means, and any pair of numbers is in the order of the terminations.", "With a U, the d or f electrons at a face may have several states, and no other was sought.", "The slab is bare and stoichiometric. A learned potential (PET-OMat) chose its cut.", "The remaining notes are on the crystal's structure and ground state.", "In a compound of low-spin Fe, Co or Ni without moments, the gap in r²SCAN+U can be too wide as well as too narrow."], "caution": "Some of these results are doubtful; see the notes after them.", "structure": {"cell": {"a": 9.675, "b": 5.577, "c": 4.802, "beta": 103.52}, "sites": [["Zn", "4i", 0.2908, 0, 0.8847], ["Ni", "2a", 0, 0, 0], ["Ni", "4h", 0, 0.2516, 0.5], ["O", "4i", 0.1011, 0, 0.3791], ["O", "4i", 0.392, 0, 0.5816], ["O", "8j", 0.1132, 0.2262, 0.8712]], "relaxed_in": "r²SCAN+U (U = 2.4 eV on Ni)", "starting_structure": "a calculated one from the Alexandria database", "slab": {"atoms": 65, "thickness_A": 24.0, "surface_cell": {"a": 4.8, "b": 5.58, "gamma": 78.3}}}, "values": {"mean_surface_energy_J_per_m2": null, "ionisation_energy_eV": null, "electron_affinity_eV": null}, "ground_state": {"method": "r²SCAN+U", "program": "dft", "energy_above_hull_meV_per_atom": 81, "magnetic_order": "none"}, "notes_on_the_results": {"notes": ["As cut, the slab has an electric field inside, from a polar cut or from charge that passes between its sides, and it wasn't relaxed. Another termination of this face needn't have one. Such a field tilts a slab's levels, and makes its energy depend on its thickness. So its figures are unreliable, and none is given as a value."], "on_the_method": {"known_error": "None applies, since it gives no value."}}, "run_times": {"this_property": ["The learned potential PET-OMat, first guess at the structure, which DFT may not use (13 atoms): 12 s on 4 vCPUs (AMD EPYC).", "The learned potential PET-OMat, screening and relaxations of candidate slabs, 3 runs (at most 128 atoms): from 58 s (1 face) to 7.0 min (14 faces) on 16 vCPUs (AMD EPYC), summing to 9.1 min.", "r²SCAN+U relaxation in a fixed cell (39 atoms, 12 k-points, cell with vacuum, 5 steps): 55 s on 4 vCPUs (Intel Xeon Platinum 8488C).", "r²SCAN+U relaxation in a fixed cell, 5 runs (cell with vacuum): from 20 s (65 atoms, 20 k-points, 3 steps) to 2.9 min (156 atoms, 6 k-points, 7 steps) on 16 vCPUs, summing to 5.5 min.", "r²SCAN+U single point, 7 runs: from 17 s (13 atoms, 120 k-points) to 17 min (104 atoms, 12 k-points, cell with vacuum) on 4 vCPUs, summing to 21 min.", "r²SCAN+U single point, 9 runs: from 8 s (39 atoms, 12 k-points, cell with vacuum) to 9.9 min (65 atoms, 120 k-points, cell with vacuum) on 16 vCPUs, summing to 16 min.", "r²SCAN+U single point with band energies, 3 runs (cell with vacuum): from 27 s (65 atoms, 20 k-points, bands at 28 k-points) to 2.1 min (65 atoms, 36 k-points, bands at 38 k-points) on 16 vCPUs, summing to 4.5 min.", "r²SCAN+U single point with band energies, 2 runs (13 atoms, bands at 1 k-point): 9 s (60 k-points) and 13 s (135 k-points) on 4 vCPUs (Intel Xeon).", "HSE06 single point with band energies (13 atoms, 135 k-points, bands at 5 k-points): 27 s on 16 vCPUs (AMD EPYC).", "HSE06 single point, 3 runs (cell with vacuum): from 45 s (39 atoms, 9 k-points) to 2.4 min (104 atoms, 4 k-points) on 16 vCPUs, summing to 5.0 min.", "Together these used 12 vCPU-hours.", "These runs were for 4 cuts of its faces together."]}}